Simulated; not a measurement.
{"formula": "ZnSnN2", "space_group": "I-42d", "property": "point defect", "of": {"defect": "C on N's site"}, "method": {"name": "HSE06 supercell at one k-point, with the atoms held where r²SCAN left them after a search in PBEsol, and corrected for its size", "program": "VASP 6.6.1, with our DFT code for the band gap and the permittivities, and pydefect 0.10.1 for the correction", "known_error": "Only two deep acceptors' levels were checked, which were 0.06 and 0.13 eV deeper than measured."}, "notes": ["Charges from +3 to −1 were calculated, in a supercell of 64 atoms whose images lie 9.5 Å apart. There, at one mean-value k-point, away from Γ, VASP relaxed 16 defect structures with PBEsol, and then, with r²SCAN, the best at each charge that the defect held. A relaxation stops, often at its first step in the second functional, once it is predicted to gain under 4 meV more in the first or 8 meV in the second, and that gain is counted. One that runs out of steps may have up to 50 meV left. The size correction (after Kumagai and Oba) uses a static permittivity of 12.5 to 12.8 by axis, from our DFT code's perturbation theory with r²SCAN. That functional gives this crystal a direct gap of only 0.39 eV, so the permittivity is a rough one, from a coarse k-mesh that avoids the points of high symmetry.", "VASP then ran HSE06 on four of the defect's structures and on the perfect cell, with the atoms held. Those are the states that were stable in r²SCAN or might become so, and the hybrid hasn't tested any other charge. The valence-band top is the perfect cell's highest level, moved by r²SCAN's step from its k-point to the true top, and the gap of 1.2 eV is HSE06's by our DFT code. These values leave out spin–orbit coupling, which hardly changes the ground state's gap.", "Only the nearest neighbours are listed, so longer bonds may be left out."], "caution": "Some of these results are doubtful; see the notes after them.", "structure": {"cell": {"a": 4.745, "c": 9.575}, "sites": [["Zn", "4a", 0, 0, 0], ["Sn", "4b", 0, 0, 0.5], ["N", "8d", 0.2468, 0.25, 0.125]], "relaxed_in": "r²SCAN", "starting_structure": "a calculated one from the Open Quantum Materials Database"}, "values": {"host_band_gap_eV": 1.17, "stable_charges": null, "transition_levels": [{"charges": "+2/0", "above_valence_band_eV": null, "below_conduction_band_eV": null}, {"charges": "0/-1", "above_valence_band_eV": 0.9, "below_conduction_band_eV": 0.28}]}, "ground_state": {"method": "r²SCAN", "program": "our DFT code", "energy_above_hull_meV_per_atom": 8, "magnetic_order": "none"}, "notes_on_the_results": {"notes": ["As the Fermi level rises through the gap, the defect's charge seems to go from +2 to 0, then −1. (+2/0) isn't settled: at a charge of +1, a further electron may well be held like the one before it, but this method can't show by how much. Whatever that state's energy, the charges +2 and 0 cross 0.49 eV above the valence-band top and 0.69 eV below the conduction-band bottom. The charge of 0 may not be stable at all, since the state at a charge of +1 may lie lower. (0/−1) lies 0.90 eV above the valence-band top and 0.28 eV below the conduction-band bottom.", "Counting from the valence-band top, the study from r²SCAN's energies, in the same gap, has (+2/0) unsettled at 0.40 eV; (0/−1) at 1.05 eV.", "At a charge of −1, it has 2 Zn at 2.00 Å and 2 Sn at 2.08 Å, where N had 2 Zn at 2.05 Å and 2 Sn at 2.07 Å. At a charge of 0, with one unpaired electron and 41% of the atoms' spin on one C, it has 2 Zn at 2.04 to 2.07 Å and 2 Sn at 2.12 Å, where N had 2 Zn at 2.05 Å and 2 Sn at 2.07 Å. At a charge of +2, with one unpaired electron and 45% of the atoms' spin on one N, it has 1 N at 1.24 Å and 2 Sn at 2.18 to 2.22 Å, where N had 2 Zn at 2.05 Å and 2 Sn at 2.07 Å (of which 2 Zn are now 2.51 to 2.67 Å away), and one N atom has moved 2.4 Å towards the defect's site.", "At a charge of +2, HSE06 leaves a force of 1.3 eV/Å, net of any in the perfect cell, on an atom, so that state might gain up to some tenths of an eV by relaxing.", "These further numbers aren't settled. By HSE06's own states, at +2, +1, 0 and −1, (+2/+1) lies 0.68 eV inside the conduction band.", "The remaining notes are on the crystal's structure and ground state.", "The crystal lies 8 meV per atom above another structure of this formula, one from the Materials Project in space group Pna2_1.", "In r²SCAN, a gap as narrow as this crystal's is often half the real one, or less."]}, "run_times": {"this_property": ["Our DFT code, r²SCAN single point (8 atoms, 75 k-points): 5 s on 4 vCPUs (AMD EPYC).", "Our DFT code, HSE06 single point (8 atoms, 147 k-points): 7.5 min on 16 vCPUs (AMD EPYC).", "Our DFT code, r²SCAN single point with band energies (8 atoms, 6×6×6 k-mesh, bands at 4 k-points): 9 s on 4 vCPUs (AMD EPYC).", "Our DFT code, r²SCAN DFPT permittivity and Born charges with their ground state (8 atoms, 75 k-points): 3.1 min on 4 vCPUs (AMD EPYC).", "Our DFT code, r²SCAN DFPT Γ-point phonons with their ground state (8 atoms, 75 k-points): 10 min on 4 vCPUs (AMD EPYC).", "pydefect, finite-size charge corrections, 20 runs: 2 to 3 s each on 4 vCPUs, summing to 47 s.", "Its runs, timed or not, include those on the perfect crystal, and the semilocal search for the defect's structures."]}}